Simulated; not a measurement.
{"material": "BaTiO₃/KTaO₃ on SrTiO₃(001)", "family": "junctions of perovskite oxides", "design": {"substrate": "SrTiO3", "face": "001", "first": "BaTiO3", "second": "KTaO3"}, "junction": "BaTiO₃/KTaO₃ on SrTiO₃(001)", "structure": "perovskite", "substrate": "SrTiO₃", "face": "(001)", "method": {"program": "dft", "version": "0.2.0 for most permittivities and relaxations of superlattices", "settings": "PAW at 520 eV. Each layer is relaxed in r²SCAN as a strained bulk crystal. Its band edges are those of a dielectric-dependent hybrid, which is PBE0 with its share of exact exchange set once to the inverse of the layer's electronic permittivity in r²SCAN. r²SCAN adds the shifts from a finer k-mesh and from spin–orbit coupling. The potentials at the atoms of an r²SCAN superlattice line up the two layers, whose middles are held while the interfaces relax, and the barriers are the mean of its two interfaces'."}, "check_against_measurements": {"summary": "The barrier for holes was compared with five measured junctions (Schafranek et al., 2011; Treske et al., 2015; Baniecki et al., 2017; Kim et al., 2019; Hoffmann et al., 2026), which are too few for a verdict. Two of the five are photoemission values that their authors think 0.3 and 0.4 eV too small, and two more junctions were left out since laboratories disagree. Its mean error was 0.58 eV in a value, more than the measured values' mean size of 0.34 eV, and 0.43 eV in a change between two junctions, which beats predicting no change (0.73 eV) only through one of the five. Two barriers calculated as 1.1 eV were measured as 0.16 and 0.30 eV, and one calculated as −0.54 eV as 0.15 eV. HSE06, which hadn't been chosen beforehand, did better on the same five, with 0.37 eV in a value and 0.16 eV in a change. The barrier for electrons did worse than predicting no change, with a mean error of 1.2 eV on six junctions, whose values were derived from valence offsets and gaps, or from tunnelling fits that their authors call underestimates (Kim et al., 2017 and 2019; Cho et al., 2021). Alloys and the gaps are unchecked.", "properties": {"barrier for holes": {"bar": "missed, with too few cases, an error in a change of 0.43 eV, against a bar of 0.35 and 0.73 for predicting no change, and an error in a value of 0.58 eV, against a bar of 0.17", "least_change_taken_as_resolved": "0.75 eV"}}, "failed": {"barrier for electrons": "an error in a change of 0.83 eV, against a bar of 0.13 and 0.27 for predicting no change"}}, "warnings": "An alloy is one small ordered cell, the interfaces are undoped, and the atoms don't vibrate. Whether a layer could be grown, or would relax its strain, separate or take another structure, is untested. Each bulk layer keeps a centre of inversion, so a ferroelectric is calculated unpolarised. The superlattice's free planes can polarise. In five junctions with a titanate, barring their moves in the plane changed the r²SCAN line-up by up to 0.05 eV. Relaxed in the DFT code's r²SCAN, eleven alloys' lattice constants lay from 0.1% below to 0.8% above the interpolated ones, so an alloy's strains can be out by that much. Two B cations in equal amounts are in rock-salt order, whose gap may be far from a random alloy's. The layers share an AO plane at one interface and a BO₂ plane at the other, and the barriers are the mean of the two. Those planes leave no charge even where the cations' valences differ, so any electron gas is left out.", "definitions": "The barrier for electrons is the second layer's conduction edge less the first's, and that for holes is the first's valence edge less the second's. Of the four methods, the last is the result, and the only one that the check against measurements speaks of. The substrate only sets the lattice in the plane. Strain is positive under tension, against a lattice that in an alloy is interpolated linearly between calculated ones.", "barriers_from_the_first_layer_into_the_second_eV": {"r²SCAN": {"electrons": 0.185, "holes": 0.339}, "HSE06": {"electrons": 0.099, "holes": 0.319}, "dielectric-dependent hybrid": {"electrons": 0.244, "holes": 0.541}, "that hybrid with spin–orbit coupling": {"electrons": 0.109, "holes": 0.541}}, "calculated_alignment": "straddling (type I)", "layers": [{"material": "BaTiO₃", "is_an_ordered_model_of_an_alloy": false, "strains_along_the_cell_vectors_in_the_plane_percent": [-2.21, -2.21], "principal_strains_in_the_plane_percent": [-2.21, -2.21], "strain_along_the_growth_percent": 1.7, "mean_bonds_A": {"Ti–O": 1.979}, "mean_B_O_B_angles_degrees": {"in the plane": 180.0, "across the plane": 180.0}, "electronic_permittivity_r2scan": 6.0, "share_of_exact_exchange": 0.167, "orbitals_of_the_edges_r2scan": {"valence": {"O 2p": 1.0}, "conduction": {"Ti 3d": 1.0}}, "gap_eV": {"r²SCAN": 2.156, "HSE06": 3.223, "dielectric-dependent hybrid": 3.214, "that hybrid with spin–orbit coupling": 3.203}, "structure_before_relaxing_A": {"symbols": ["O", "O", "O", "O", "O", "O", "O", "O", "O", "O", "O", "O", "Ti", "Ti", "Ti", "Ti", "Ba", "Ba", "Ba", "Ba"], "cell": [[5.524, 0.0, 0.0], [0.0, 5.524, 0.0], [0.0, 0.0, 8.095968]], "positions": [[1.2429, 1.5191, -0.202422], [4.0049, 1.2429, 0.202422], [1.5191, 4.2811, -0.202422], [4.2811, 4.0049, 0.202422], [0.276169, 0.0, 2.023992], [2.485831, 2.762, 2.023992], [1.2429, 1.5191, 4.250406], [4.0049, 1.2429, 3.845562], [1.5191, 4.2811, 4.250406], [4.2811, 4.0049, 3.845562], [-0.276169, 0.0, 6.071976], [3.038169, 2.762, 6.071976], [0.0, 0.0, 0.0], [2.762, 2.762, 0.0], [0.0, 0.0, 4.047984], [2.762, 2.762, 4.047984], [2.762, 0.0, 2.023992], [0.0, 2.762, 2.023992], [2.762, 0.0, 6.071976], [0.0, 2.762, 6.071976]]}, "structure_after_relaxing_A": {"symbols": ["O", "O", "O", "O", "O", "O", "O", "O", "O", "O", "O", "O", "Ti", "Ti", "Ti", "Ti", "Ba", "Ba", "Ba", "Ba"], "cell": [[5.524, 0.0, 0.0], [0.0, 5.524, 0.0], [0.0, 0.0, 8.123792]], "positions": [[1.380992, 1.381013, 8.123798], [4.142992, 1.380987, -5e-06], [1.381008, 4.143013, 8.123798], [4.143008, 4.142987, -5e-06], [5e-06, 1.4e-05, 2.030948], [2.761995, 2.762014, 2.030948], [1.380992, 1.381013, 4.061891], [4.142992, 1.380987, 4.061901], [1.381008, 4.143013, 4.061891], [4.143008, 4.142987, 4.061901], [5.523995, -1.4e-05, 6.092844], [2.762005, 2.761986, 6.092844], [0.0, 0.0, 0.0], [2.762, 2.762, 0.0], [0.0, 0.0, 4.061896], [2.762, 2.762, 4.061896], [2.76201, 2.3e-05, 2.030948], [-1e-05, 2.762023, 2.030948], [2.76199, -2.3e-05, 6.092844], [1e-05, 2.761977, 6.092844]]}}, {"material": "KTaO₃", "is_an_ordered_model_of_an_alloy": false, "strains_along_the_cell_vectors_in_the_plane_percent": [-2.11, -2.11], "principal_strains_in_the_plane_percent": [-2.11, -2.11], "strain_along_the_growth_percent": 0.8, "mean_bonds_A": {"Ta–O": 1.972}, "mean_B_O_B_angles_degrees": {"in the plane": 179.8, "across the plane": 180.0}, "electronic_permittivity_r2scan": 4.86, "share_of_exact_exchange": 0.206, "orbitals_of_the_edges_r2scan": {"valence": {"O 2p": 0.999}, "conduction": {"Ta 5d": 1.0}}, "gap_eV": {"r²SCAN": 2.68, "HSE06": 3.64, "dielectric-dependent hybrid": 3.999, "that hybrid with spin–orbit coupling": 3.854}, "structure_before_relaxing_A": {"symbols": ["O", "O", "O", "O", "O", "O", "O", "O", "O", "O", "O", "O", "Ta", "Ta", "Ta", "Ta", "K", "K", "K", "K"], "cell": [[5.524, 0.0, 0.0], [0.0, 5.524, 0.0], [0.0, 0.0, 8.082705]], "positions": [[1.2429, 1.5191, -0.202078], [4.0049, 1.2429, 0.202078], [1.5191, 4.2811, -0.202078], [4.2811, 4.0049, 0.202078], [0.276186, 0.0, 2.020676], [2.485814, 2.762, 2.020676], [1.2429, 1.5191, 4.24343], [4.0049, 1.2429, 3.839274], [1.5191, 4.2811, 4.24343], [4.2811, 4.0049, 3.839274], [-0.276186, 0.0, 6.062029], [3.038186, 2.762, 6.062029], [0.0, 0.0, 0.0], [2.762, 2.762, 0.0], [0.0, 0.0, 4.041352], [2.762, 2.762, 4.041352], [2.762, 0.0, 2.020676], [0.0, 2.762, 2.020676], [2.762, 0.0, 6.062029], [0.0, 2.762, 6.062029]]}, "structure_after_relaxing_A": {"symbols": ["O", "O", "O", "O", "O", "O", "O", "O", "O", "O", "O", "O", "Ta", "Ta", "Ta", "Ta", "K", "K", "K", "K"], "cell": [[5.524, 0.0, 0.0], [0.0, 5.524, 0.0], [0.0, 0.0, 8.043456]], "positions": [[1.378832, 1.383162, 8.042561], [4.140832, 1.378838, 0.000896], [1.383168, 4.145162, 8.042561], [4.145168, 4.140838, 0.000896], [0.00083, 0.000186, 2.010864], [2.76117, 2.762186, 2.010864], [1.378832, 1.383162, 4.022624], [4.140832, 1.378838, 4.020832], [1.383168, 4.145162, 4.022624], [4.145168, 4.140838, 4.020832], [5.52317, -0.000186, 6.032592], [2.76283, 2.761814, 6.032592], [0.0, 0.0, -0.0], [2.762, 2.762, -0.0], [0.0, 0.0, 4.021728], [2.762, 2.762, 4.021728], [2.761977, -3e-06, 2.010864], [2.3e-05, 2.761997, 2.010864], [2.762023, 3e-06, 6.032592], [-2.3e-05, 2.762003, 6.032592]]}}], "superlattice": {"thicknesses_A": {"BaTiO₃": 22.3, "KTaO₃": 26.1}, "atoms_held": [1, 3, 6, 8, 11, 14, 17, 20, 23, 26, 29, 31, 34, 36, 39, 42, 45, 48, 51, 53, 56, 59, 63, 66, 70, 73, 76, 79, 82, 85, 89, 92, 95, 98, 102, 105, 108, 111, 115, 118], "structure_before_relaxing_A": {"symbols": ["O", "O", "O", "O", "O", "O", "O", "O", "O", "O", "O", "O", "O", "O", "O", "O", "O", "O", "O", "O", "O", "O", "O", "O", "O", "O", "O", "O", "O", "O", "O", "O", "O", "Ti", "Ti", "Ti", "Ti", "Ti", "Ti", "Ti", "Ti", "Ti", "Ti", "Ti", "Ba", "Ba", "Ba", "Ba", "Ba", "Ba", "Ba", "Ba", "Ba", "Ba", "Ba", "O", "O", "O", "O", "O", "O", "O", "O", "O", "O", "O", "O", "O", "O", "O", "O", "O", "O", "O", "O", "O", "O", "O", "O", "O", "O", "O", "O", "O", "O", "O", "O", "O", "O", "O", "O", "O", "O", "O", "Ta", "Ta", "Ta", "Ta", "Ta", "Ta", "Ta", "Ta", "Ta", "Ta", "Ta", "Ta", "Ta", "K", "K", "K", "K", "K", "K", "K", "K", "K", "K", "K", "K", "K"], "cell": [[5.524, 0.0, 0.0], [0.0, 5.524, 0.0], [0.0, 0.0, 48.48166]], "positions": [[1.380992, 1.381013, 6e-06], [1.380992, 1.381013, 8.123798], [1.380992, 1.381013, 16.24759], [4.142992, 1.380987, 8.123787], [4.142992, 1.380987, 16.247579], [1.381008, 4.143013, 6e-06], [1.381008, 4.143013, 8.123798], [1.381008, 4.143013, 16.24759], [4.143008, 4.142987, 8.123787], [4.143008, 4.142987, 16.247579], [5e-06, 1.4e-05, 2.030948], [5e-06, 1.4e-05, 10.15474], [5e-06, 1.4e-05, 18.278532], [2.761995, 2.762014, 2.030948], [2.761995, 2.762014, 10.15474], [2.761995, 2.762014, 18.278532], [1.380992, 1.381013, 4.061891], [1.380992, 1.381013, 12.185683], [1.380992, 1.381013, 20.309475], [4.142992, 1.380987, 4.061901], [4.142992, 1.380987, 12.185693], [4.142992, 1.380987, 20.309485], [1.381008, 4.143013, 4.061891], [1.381008, 4.143013, 12.185683], [1.381008, 4.143013, 20.309475], [4.143008, 4.142987, 4.061901], [4.143008, 4.142987, 12.185693], [4.143008, 4.142987, 20.309485], [5.523995, 5.523986, 6.092844], [5.523995, 5.523986, 14.216636], [2.762005, 2.761986, 6.092844], [2.762005, 2.761986, 14.216636], [2.762005, 2.761986, 22.340428], [0.0, 0.0, -0.0], [0.0, 0.0, 8.123792], [0.0, 0.0, 16.247584], [2.762, 2.762, 8.123792], [2.762, 2.762, 16.247584], [0.0, 0.0, 4.061896], [0.0, 0.0, 12.185688], [0.0, 0.0, 20.30948], [2.762, 2.762, 4.061896], [2.762, 2.762, 12.185688], [2.762, 2.762, 20.30948], [2.76201, 2.3e-05, 2.030948], [2.76201, 2.3e-05, 10.15474], [2.76201, 2.3e-05, 18.278532], [5.52399, 2.762023, 2.030948], [5.52399, 2.762023, 10.15474], [5.52399, 2.762023, 18.278532], [2.76199, 5.523977, 6.092844], [2.76199, 5.523977, 14.216636], [1e-05, 2.761977, 6.092844], [1e-05, 2.761977, 14.216636], [1e-05, 2.761977, 22.340428], [1.378832, 1.383162, 24.350397], [1.378832, 1.383162, 32.393853], [1.378832, 1.383162, 40.437309], [4.140832, 1.378838, 24.352188], [4.140832, 1.378838, 32.395644], [4.140832, 1.378838, 40.4391], [4.140832, 1.378838, 0.000896], [1.383168, 4.145162, 24.350397], [1.383168, 4.145162, 32.393853], [1.383168, 4.145162, 40.437309], [4.145168, 4.140838, 24.352188], [4.145168, 4.140838, 32.395644], [4.145168, 4.140838, 40.4391], [4.145168, 4.140838, 0.000896], [0.00083, 0.000186, 26.362156], [0.00083, 0.000186, 34.405612], [0.00083, 0.000186, 42.449068], [2.76117, 2.762186, 26.362156], [2.76117, 2.762186, 34.405612], [2.76117, 2.762186, 42.449068], [1.378832, 1.383162, 28.373916], [1.378832, 1.383162, 36.417372], [1.378832, 1.383162, 44.460828], [4.140832, 1.378838, 28.372124], [4.140832, 1.378838, 36.41558], [4.140832, 1.378838, 44.459036], [1.383168, 4.145162, 28.373916], [1.383168, 4.145162, 36.417372], [1.383168, 4.145162, 44.460828], [4.145168, 4.140838, 28.372124], [4.145168, 4.140838, 36.41558], [4.145168, 4.140838, 44.459036], [5.52317, 5.523814, 22.340428], [5.52317, 5.523814, 30.383884], [5.52317, 5.523814, 38.42734], [5.52317, 5.523814, 46.470796], [2.76283, 2.761814, 30.383884], [2.76283, 2.761814, 38.42734], [2.76283, 2.761814, 46.470796], [0.0, 0.0, 24.351292], [0.0, 0.0, 32.394748], [0.0, 0.0, 40.438204], [2.762, 2.762, 24.351292], [2.762, 2.762, 32.394748], [2.762, 2.762, 40.438204], [2.762, 2.762, -0.0], [0.0, 0.0, 28.37302], [0.0, 0.0, 36.416476], [0.0, 0.0, 44.459932], [2.762, 2.762, 28.37302], [2.762, 2.762, 36.416476], [2.762, 2.762, 44.459932], [2.761977, 5.523997, 26.362156], [2.761977, 5.523997, 34.405612], [2.761977, 5.523997, 42.449068], [2.3e-05, 2.761997, 26.362156], [2.3e-05, 2.761997, 34.405612], [2.3e-05, 2.761997, 42.449068], [2.762023, 3e-06, 22.340428], [2.762023, 3e-06, 30.383884], [2.762023, 3e-06, 38.42734], [2.762023, 3e-06, 46.470796], [5.523977, 2.762003, 30.383884], [5.523977, 2.762003, 38.42734], [5.523977, 2.762003, 46.470796]]}, "structure_after_relaxing_A": {"symbols": ["O", "O", "O", "O", "O", "O", "O", "O", "O", "O", "O", "O", "O", "O", "O", "O", "O", "O", "O", "O", "O", "O", "O", "O", "O", "O", "O", "O", "O", "O", "O", "O", "O", "Ti", "Ti", "Ti", "Ti", "Ti", "Ti", "Ti", "Ti", "Ti", "Ti", "Ti", "Ba", "Ba", "Ba", "Ba", "Ba", "Ba", "Ba", "Ba", "Ba", "Ba", "Ba", "O", "O", "O", "O", "O", "O", "O", "O", "O", "O", "O", "O", "O", "O", "O", "O", "O", "O", "O", "O", "O", "O", "O", "O", "O", "O", "O", "O", "O", "O", "O", "O", "O", "O", "O", "O", "O", "O", "O", "Ta", "Ta", "Ta", "Ta", "Ta", "Ta", "Ta", "Ta", "Ta", "Ta", "Ta", "Ta", "Ta", "K", "K", "K", "K", "K", "K", "K", "K", "K", "K", "K", "K", "K"], "cell": [[5.524, 0.0, 0.0], [0.0, 5.524, 0.0], [0.0, 0.0, 48.48166]], "positions": [[1.366784, 1.366387, 0.005708], [1.380992, 1.381013, 8.123798], [1.381245, 1.380323, 16.241733], [4.142992, 1.380987, 8.123787], [4.142756, 1.380332, 16.241735], [1.366705, 4.157077, 0.005749], [1.381008, 4.143013, 8.123798], [1.381231, 4.143659, 16.241734], [4.143008, 4.142987, 8.123787], [4.142746, 4.14368, 16.241732], [0.000175, -0.000129, 2.125541], [5e-06, 1.4e-05, 10.15474], [-3e-05, 3.1e-05, 18.278566], [2.762107, 2.76181, 1.965893], [2.761995, 2.762014, 10.15474], [2.761974, 2.76203, 18.275446], [1.389874, 1.389719, 4.073686], [1.380992, 1.381013, 12.185683], [1.372717, 1.389553, 20.288121], [4.134295, 1.389745, 4.073654], [4.142992, 1.380987, 12.185693], [4.151051, 1.389407, 20.288139], [1.38987, 4.134136, 4.073688], [1.381008, 4.143013, 12.185683], [1.372883, 4.134544, 20.288137], [4.134266, 4.134148, 4.073646], [4.143008, 4.142987, 12.185693], [4.151156, 4.134421, 20.28811], [5.524071, 5.52395, 6.151183], [5.523995, 5.523986, 14.216636], [2.762063, 2.761937, 6.084634], [2.762005, 2.761986, 14.216636], [2.761967, 2.762058, 22.367995], [0.00019, 0.000122, -0.184279], [0.0, 0.0, 8.123792], [-4e-05, 1.7e-05, 16.228711], [2.762, 2.762, 8.123792], [2.761966, 2.762018, 16.232588], [0.000146, -8.2e-05, 3.999882], [0.0, 0.0, 12.185688], [-5.6e-05, 0.000181, 20.269183], [2.762124, 2.761922, 4.144669], [2.762, 2.762, 12.185688], [2.76195, 2.762191, 20.273077], [2.762116, -9.2e-05, 2.050489], [2.76201, 2.3e-05, 10.15474], [2.76197, 4.2e-05, 18.290991], [5.524178, 2.761934, 2.050488], [5.52399, 2.762023, 10.15474], [5.523974, 2.762035, 18.264951], [2.762052, 5.523962, 6.103812], [2.76199, 5.523977, 14.216636], [5.1e-05, 2.761962, 6.103814], [1e-05, 2.761977, 14.216636], [-5.7e-05, 2.762021, 22.228338], [1.374038, 1.388062, 24.358772], [1.378832, 1.383162, 32.393853], [1.379913, 1.380843, 40.431747], [4.153573, 1.391833, 24.359238], [4.140832, 1.378838, 32.395644], [4.14312, 1.379836, 40.432354], [4.157431, 1.366423, 0.005802], [1.370221, 4.132262, 24.359213], [1.383168, 4.145162, 32.393853], [1.380949, 4.144015, 40.431747], [4.14972, 4.136156, 24.358901], [4.145168, 4.140838, 32.395644], [4.144086, 4.143014, 40.432358], [4.157444, 4.157111, 0.005792], [9.7e-05, 0.000102, 26.373809], [0.00083, 0.000186, 34.405612], [0.000273, -0.00014, 42.434537], [2.761849, 2.762026, 26.373354], [2.76117, 2.762186, 34.405612], [2.761899, 2.761872, 42.432958], [1.380525, 1.381589, 28.383235], [1.378832, 1.383162, 36.417372], [1.380247, 1.38053, 44.439732], [4.141969, 1.380105, 28.382867], [4.140832, 1.378838, 36.41558], [4.143422, 1.379977, 44.439574], [1.382022, 4.143993, 28.383284], [1.383168, 4.145162, 36.417372], [1.38084, 4.143795, 44.439751], [4.143495, 4.142448, 28.382751], [4.145168, 4.140838, 36.41558], [4.144069, 4.143108, 44.439601], [5.523929, 5.524033, 22.369113], [5.523382, 5.524028, 30.392349], [5.52317, 5.523814, 38.42734], [5.523964, 5.523937, 46.443206], [2.762605, 2.762025, 30.392164], [2.76283, 2.761814, 38.42734], [2.762057, 2.761888, 46.43715], [-5e-05, 6.4e-05, 24.344235], [0.0, 0.0, 32.394748], [2.1e-05, -0.000123, 40.416246], [2.761942, 2.762057, 24.345747], [2.762, 2.762, 32.394748], [2.762116, 2.761877, 40.428685], [2.762149, 2.762089, -0.04467], [-0.000116, 7.6e-05, 28.373724], [0.0, 0.0, 36.416476], [6e-06, -4.9e-05, 44.415989], [2.761956, 2.762067, 28.374557], [2.762, 2.762, 36.416476], [2.761987, 2.761948, 44.439438], [2.761934, 5.524056, 26.371066], [2.761977, 5.523997, 34.405612], [2.762065, 5.523906, 42.43252], [-5.8e-05, 2.762071, 26.383523], [2.3e-05, 2.761997, 34.405612], [5.6e-05, 2.761893, 42.432504], [2.761947, 0.000122, 22.236636], [2.761925, 2.2e-05, 30.386159], [2.762023, 3e-06, 38.42734], [2.762115, -2.9e-05, 46.465835], [5.524025, 2.762035, 30.386536], [5.523977, 2.762003, 38.42734], [5.524058, 2.761942, 46.465841]]}}, "run_times": ["r²SCAN relaxation of a strained layer in the DFT code, 4 runs (20 atoms): 23 to 36 s each on 16 vCPUs (AMD EPYC, Intel Xeon).", "r²SCAN bands and permittivity of a strained layer in the DFT code, 2 runs (20 atoms): 29 to 101 s each on 16 vCPUs (AMD EPYC, Intel Xeon).", "r²SCAN, HSE06, dielectric-dependent hybrid and spin–orbit levels of a strained layer in the DFT code, 2 runs (20 atoms): 61 to 190 s each on 16 vCPUs (AMD EPYC, Intel Xeon).", "r²SCAN relaxation of the superlattice (120 atoms): 478 s on 16 vCPUs (Intel Xeon)."]}